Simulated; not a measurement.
{"formula": "SrCuMn2Se4", "space_group": "Cmcm", "property": "band gap", "method": {"name": "HSE06, without phonons or spin–orbit coupling", "program": "dft", "known_error": "In our tests HSE06 and r²SCAN disagreed on which magnets are half-metals, as on Co₂MnSi and Co₂FeSi, and we have no test of one spin's gap against measurement."}, "notes": ["HSE06 exaggerates a metal's splitting of the spins, and can make a half-metal of one that really has no such gap, or no moments.", "The calculation keeps the crystal's symmetry, so it could miss a gap that needs orbitals or charges to order, or atoms to pair.", "The remaining notes are on the crystal's structure and ground state.", "Without a U, r²SCAN can turn an insulating sulfide or selenide with moments into a metal, as r²SCAN did GaV₄S₈ in our tests, though most such metals had no gap in HSE06 either.", "r²SCAN can give a metal moments that are too large, or that the real one lacks, and can choose the wrong order."], "values": {"band_gap_eV": 0.0, "gap_of_one_spin_eV": 2.04}, "structure": {"cell": {"a": 3.956, "b": 12.991, "c": 13.566}, "sites": [["Sr", "4c", 0, 0.1239, 0.25], ["Cu", "4c", 0, 0.846, 0.25], ["Mn", "8f", 0, 0.3703, 0.0624], ["Se", "4a", 0, 0, 0], ["Se", "4c", 0, 0.4457, 0.25], ["Se", "8f", 0, 0.2647, 0.6068]], "relaxed_in": "r²SCAN", "starting_structure": "a calculated one from the Alexandria database"}, "ground_state": {"method": "r²SCAN", "program": "dft", "energy_above_hull_meV_per_atom": 82, "band_gap_eV": 0.0, "magnetic_order": "ferromagnetic"}, "notes_on_the_results": {"notes": ["It is a half-metal in HSE06: the minority spin has a gap of 2.04 eV, with the Fermi level about 0.2 eV above the gap's lower edge.", "In r²SCAN it is a half-metal too."]}, "run_times": {"this_property": ["HSE06 single point with band energies (16 atoms, 54 k-points, bands at 10 k-points, spin-polarised): 2.6 min on 16 vCPUs (AMD EPYC).", "HSE06 single point with band energies (16 atoms, 54 k-points, bands at 10 k-points, spin-polarised): 93 s on 32 vCPUs (AMD EPYC).", "PBEsol+U single point, 2 runs (16 atoms, 12 k-points, spin-polarised): 12 s each on 4 vCPUs (AMD EPYC).", "PBEsol+U search for the lowest filling of the orbitals (16 atoms, 12 k-points, spin-polarised, light settings): 16 s on 4 vCPUs (AMD EPYC).", "Together these used 94 vCPU-minutes."]}}